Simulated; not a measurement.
{"formula": "LaCu2AsN", "space_group": "Cmcm", "property": "optical response and colour of a metal", "method": {"name": "r²SCAN", "program": "dft", "known_error": "In our tests on 21 metals, its reflectance near 633 nm missed the measured one by 4 percentage points in the median, but by 19 to 28 in copper, TiN and AuAl₂, and in an earlier test by 38 in VN."}, "notes": ["The spectrum is that of independent particles, without local fields or spin–orbit coupling. The free electrons' damping isn't calculated, but taken as 0.1 eV. The transitions between bands are smeared by 0.1 eV, and their lifetimes, which would smooth peaks and dips, are left out.", "A reflectance is a flat surface's at normal incidence, and the colour is that of its mirror reflection in daylight. They and ε are means over polarisations. The film is free-standing and has that mean ε, and the sunlight is AM1.5G. The sphere is far smaller than the wavelength, and a value for a range is a mean over photon energy. The dip is the lowest clear local minimum from 390 to 750 nm, and its place is only rough.", "r²SCAN puts the filled d bands of Cu too high, so any transitions from them begin too low, in a true metal by some tenths of an eV. r²SCAN misplaces the f levels of La, so the transitions from or to them are unreliable.", "The lowest plasmon is taken as the first energy at which ε₁ rises through zero with an ε₂ under 2, or under 5 if that zero is sharp. The strongest peak of energy loss can lie far higher. Over 8 eV ε₁ often grazes zero, so the plasmon can be many eV wide, and another zero could have counted. Its energy hasn't been tested against measurement."], "values": {"unscreened_plasma_energy_of_free_electrons_eV": 3.54, "least_unscreened_plasma_energy_over_polarisations_eV": 3.22, "polarisation_of_plasmon_and_onset": "along a", "lowest_plasmon_eV": 14.45, "interband_onset_eV": null, "reflectance_percent": {"450 nm": 35, "550 nm": 40, "633 nm": 34, "650 nm": 32}, "permittivity_at_633_nm": {"ε1": 9.2, "ε2": 8.8}, "dip_in_reflectance": {"wavelength_nm": 430, "reflectance_percent": 34}, "interband_ε2": {"0.5 eV": 32, "0.75 eV": 20, "1 eV": 15, "1.25 eV": 8.2, "1.5 eV": 5.3, "2 eV": 9.4, "3 eV": 9.1, "5 eV": 7.5}, "colour_CIELAB": {"L*": 68, "a*": -4, "b*": 3, "C*": 5}, "sunlight_absorbed_by_an_opaque_piece_percent": 57, "daylight_through_a_10_nm_film_percent": 39, "width_of_hyperbolic_range_eV": 0.0, "absorption_of_a_small_sphere_in_water_um2_per_um3": {"400 to 700 nm": 13, "700 to 1350 nm": 12}, "mean_interband_ε2_from_800_to_2500_nm": 15}, "structure": {"cell": {"a": 3.765, "b": 11.807, "c": 7.029}, "sites": [["La", "4c", 0, 0.4598, 0.25], ["Cu", "8f", 0, 0.164, 0.0603], ["As", "4c", 0, 0.7343, 0.25], ["N", "4a", 0, 0, 0]], "relaxed_in": "r²SCAN", "starting_structure": "a calculated one from the Alexandria database"}, "ground_state": {"method": "r²SCAN", "program": "dft", "energy_above_hull_meV_per_atom": 25, "magnetic_order": "none"}, "notes_on_the_results": {"notes": ["The free electrons' plasma energy is 3.54 eV (4.1 along a, 3.2 along b and 3.3 along c). The plasmon is given for light polarised along a, where the crystal conducts best. That polarisation's ε₁ first rises through zero at 1.51 eV, but with an ε₂ of 4.8 that is too damped to count as a plasmon. With such a loss a zero counts only if its width is under a fifth of its energy, and this one's width is 0.50 eV. The lowest zero that is sharp, or has little loss, is the plasmon at 14.45 eV.", "Up to 8 eV, the mean ε₂ of the transitions between bands has local peaks of 13 at 2.2 eV and 12 at 3.3 eV. For light polarised along a, the ε₂ of the transitions between bands is already over 1 at 0.3 eV, the lowest energy that is looked at, so no onset is given. A clear window, in which it stays under 1 just above the plasmon, is looked for only where the plasmon lies under 5 eV.", "At 633 nm, by axis, ε is 7.7 + 7.2i along a, 7.4 + 4.1i along b and 12 + 15i along c. Depending on the polarisation, it reflects 31% along a, 25% along b and 44% along c, a contrast of 19 points.", "Between 0.5 and 5 eV, a small sphere of it in water absorbs with its most prominent peak at 1.37 eV, where its cross-section for each volume is 19 μm² per μm³ and ε is −2.6 + 5.6i for the polarisation that absorbs most. By 5 eV that cross-section has risen further, to 51. The sphere's plasmon needs ε₁ near −3.5 and a small ε₂.", "From 7.17 eV to 7.70 eV, ε₁ is negative for one polarisation and positive for another, and that is the widest of several such stretches. But to count as hyperbolic it has to be larger in size than ε₂ in both, and no such range is 0.05 eV wide. Within that stretch it comes nearest at 7.43 eV, where ε is 0.71 + 6.5i along a, 0.92 + 6.6i along b and −0.93 + 6.7i along c."]}, "run_times": {"this_property": ["r²SCAN single point with independent-particle optics (10 atoms, 400 k-points, 142 bands, k·p interpolation between the k-points): 2.7 min on 4 vCPUs (AMD EPYC)."]}}